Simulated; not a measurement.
{"formula": "Lu2SnAt2", "space_group": "R-3m", "property": "electric field gradients and quadrupole couplings", "method": {"name": "r²SCAN+rVV10", "program": "dft", "known_error": "In our tests on 74 crystals, 83 quadrupole couplings of various elements lay typically 10% from the measured ones, and within 25% four times in five, though small ones can be far off."}, "notes": ["The gradients are for atoms at rest. Vzz is the tensor's principal value of largest size. A coupling is the size of eQVzz/h, for the isotope's tabulated quadrupole moment Q (Stone, IAEA, INDC(NDS)-0833, 2021).", "Spin–orbit coupling is left out, which can move the gradients at and beside Lu, Sn and At. In our tests it moved some heavy elements' by next to nothing, and Bi's in Bi₂Se₃ by over half.", "We haven't compared a gradient at At with measurement, so the known error doesn't cover it.", "The remaining notes are on the crystal's structure and ground state.", "Nearly all the compounds of At from which the hull is built are copies of like elements' compounds, so a missing competing phase is likelier than usual.", "Spin–orbit coupling, left out unless a result names it, is strong in At. In our r²SCAN tests it raised four astatides' formation energies by 0.2 eV per At atom, lowered KAtF₄'s by as much, and narrowed the astatides' gaps by up to 0.9 eV.", "With spin–orbit coupling a gap in r²SCAN+rVV10 is usually too narrow, so it needn't be nearer the real one than the gap without."], "caution": "The crystal's structure or ground state is in some doubt; see the notes after the results.", "structure": {"cell": {"a": 4.329, "c": 32.14}, "sites": [["Lu", "6c", 0, 0, 0.3832], ["Sn", "3a", 0, 0, 0], ["At", "6c", 0, 0, 0.2208]], "relaxed_in": "r²SCAN+rVV10", "starting_structure": "a guess, made by putting other elements into a structure that a learned potential had relaxed, and scaling its cell"}, "values": {"sites": {"Lu": {"Vzz_1e21_V_per_m2": 1.64, "asymmetry": 0.0, "Vzz_axis": "along c", "isotope": "175Lu", "quadrupole_coupling_size_MHz": 138, "highest_NQR_line_MHz": 29.6}, "Sn": {"Vzz_1e21_V_per_m2": 0.37, "asymmetry": 0.0}, "At": {"Vzz_1e21_V_per_m2": 0.43, "asymmetry": 0.0}}}, "ground_state": {"method": "r²SCAN+rVV10", "program": "dft", "energy_above_hull_meV_per_atom": 16, "magnetic_order": "none"}, "notes_on_the_results": {"notes": ["The remaining notes are on the crystal's structure and ground state.", "In r²SCAN+rVV10, a gap as narrow as this crystal's is often half the real one, or less.", "Spin–orbit coupling takes the ground state's density of states at the Fermi level from 0.00 to 0.08 per eV per atom."]}, "run_times": {"this_property": ["r²SCAN+rVV10 single point with electric field gradients (5 atoms, 338 k-points): 32 s on 4 vCPUs (Intel Xeon)."]}}